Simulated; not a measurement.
{"formula": "Tm2CuB4O10", "space_group": "P2_1/c", "property": "band gap", "method": {"name": "HSE06, without phonons or spin–orbit coupling", "program": "our DFT code", "known_error": "In our tests on nine magnetic oxides of copper, HSE06's gap was always wider than the measured one, by 1.4 eV on average."}, "notes": ["The least direct gap is taken within one spin.", "Real 4f levels can lie within the gap, and absorb light below it.", "Excitations within a partly filled d shell can absorb light far below this gap.", "Coordinates of k are in the reciprocal axes of the conventional cell.", "The remaining notes are on the crystal's structure and ground state.", "Tm is calculated as trivalent, with its 4f electrons held in the core, so their moment and levels are left out. Its PAW file is pslibrary's, regenerated with an added f projector that was set by agreement with VASP.", "Tm's empty 4f level may really lie below the conduction band, and narrow the gap.", "r²SCAN can choose the wrong magnetic order, or give one to a crystal that really has none."], "caution": "The crystal's structure or ground state is in some doubt; see the notes after the results.", "values": {"band_gap_eV": 3.86, "gap_type": "indirect", "valence_top_at": "Γ", "conduction_bottom_at": "zone-boundary point k = (0.5, 0, 0)", "least_direct_gap_eV": 3.95, "least_direct_gap_at": "Γ", "sizes_of_the_largest_moments_within_atomic_spheres_μB": {"Cu": 0.75}}, "structure": {"cell": {"a": 4.524, "b": 7.174, "c": 9.255, "beta": 90.26}, "sites": [["Tm", "4e", 0.0021, 0.1031, 0.6652], ["Cu", "2a", 0, 0, 0], ["B", "4e", 0.463, 0.7306, 0.0799], ["B", "4e", 0.4695, 0.0977, 0.163], ["O", "4e", 0.214, 0.5899, 0.3338], ["O", "4e", 0.2306, 0.6089, 0.0406], ["O", "4e", 0.3215, 0.5894, 0.6384], ["O", "4e", 0.3373, 0.1641, 0.3014], ["O", "4e", 0.3539, 0.222, 0.048]], "relaxed_in": "r²SCAN", "starting_structure": "a measured one from the Crystallography Open Database"}, "ground_state": {"method": "r²SCAN", "program": "our DFT code", "energy_above_hull_meV_per_atom": 1, "band_gap_eV": 1.37, "magnetic_order_without_4f_moments": "ferromagnetic", "kind_of_order_is_decided_in_this_method": false}, "notes_on_the_results": {"notes": ["Both edges belong to the minority spin.", "The remaining notes are on the crystal's structure and ground state.", "The magnetic order is undecided, since the lowest states are too close to rank with confidence.", "The gap depends on the order: in r²SCAN and on the same k-points, another state, with opposed spins and no net moment, has a gap that is 0.06 eV wider."]}, "run_times": {"this_property": ["Our DFT code, HSE06 single point with band energies (34 atoms, 30 k-points, bands at 7 k-points, spin-polarised): 13 min on 16 vCPUs (AMD EPYC)."]}}